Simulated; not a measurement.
{"subject": "A step of wet etching: the Ge–O bond of Ge(OH)₃–OGe(OH)₃, attacked in water by OH⁻, with 6 further water molecules", "context": "The cluster is a free molecule that stands for one site of GeO₂, with no lattice to hold it. The etchant is met in TMAH, KOH and ammonia baths. Clusters and etchants are crossed systematically, so this needn't be a workable etch, and one step's rate isn't a film's etch rate.", "cluster_smiles": "[OH][Ge]([OH])([OH])[O:2][Ge:1]([OH])([OH])[OH]", "etchant_smiles": "[OH-:3]", "numbered_atoms": "1 is the centre, 2 leaves it, and 3 or an atom like it attacks. Protons on N, O, S and halogens are free to move, so the names are of the starting forms.", "total_charge": -1, "method": {"search": "A learned potential (OrbMol-v2), with a correction for the solvent that we fitted to DFT, searched at random for the complexes, intermediates and saddles, with protons passing directly or by way of the other molecules. It kept only paths on which the named etchant breaks the named bond, though a water may bind the centre too, and which leave the cluster's other bonds whole. So an attack by another of the molecules, on another bond or on a capping group may be faster. Most of that search ran on a quicker network that we taught to copy the potential, which then refined the lowest. All structures are closed shells, so no path by way of radicals, or of the solid's own electrons and holes, was searched.", "structures_and_vibrations": "B3LYP-D4 in PySCF, in a C-PCM continuum of water with SMD's radii (but at least 2 Å for metals), then converged the lowest candidates, followed each saddle downhill to both its ends by relaxations in short steps, and gave the vibrations, by differences of its forces. Its basis is def2-SVP on H to F, and def2-TZVP on heavier atoms without the main groups' f functions, with diffuse functions on N, chalcogens and halogens. Every structure, vibration and energy here is from DFT or beyond. ", "energies": "Final energies are single points by PySCF, in the def2-TZVPD basis with density fitting, in SMD's continuum of water at 25 °C, with SMD18's radii for Br and I and at least 2 Å for each metal. Elements past Kr have def2's scalar-relativistic core potentials, and there is no other relativity, no spin–orbit coupling and no counterpoise correction. The second continuum is C-PCM, with 1.2 times the van der Waals radii (1.32 Å for H, and at least 2.4 Å for metals) and no surface tensions. The values in a vacuum are on the same structures. There most ions with two or more negative charges don't bind their last electrons, which only the basis holds in. CCSD(T) is a composite estimate of its basis limit in a vacuum, with ωB97M-V's solvation energy added: Hartree–Fock in quadruple zeta, MP2's correlation extrapolated from triple and quadruple zeta (both by PySCF), and Psi4's DLPNO-CCSD(T) less its local MP2 in triple zeta, with its normal cut-offs, but for a tight one on pairs and looser ones on triples. The bases are jun-cc-pV(n+d)Z for H, B to F and Al to Cl, cc-pwCVnZ for the d block, and aug-cc-pwCVnZ less its highest diffuse shell for the heavier p block, with core potentials from Cu on. The d block's outer cores and the heavier p block's d shells are correlated, and other cores are frozen. On 14 small reactions of ours, the local approximation was 0.014 eV (0.6% of their mean size) from canonical CCSD(T) on average, and at most 0.04 eV (3%), and bound every complex a little too weakly.", "charges_and_bond_orders": "Charges, Wiberg's bond orders (both in intrinsic atomic orbitals) and frontier levels are ωB97M-V's in SMD. Atoms are numbered by their lines in that point's own structure, and angles are in degrees.", "free_energies": "A free energy adds to each method's energy the zero-point and thermal terms of a rigid rotor and harmonic oscillator, with Grimme's free-rotor entropy for soft modes, at 1 mol/L. Each state is the lowest arrangement that was found for it, with no symmetry number or entropy of conformers, so values are for one bond. Changes of conformer and of hydrogen bonds, the moves of protons away from an intermediate's centre or within the reactants' and products' complexes, and a metal's uptake of water are all taken to be fast.", "barriers_and_rates": "The barrier is the largest rise in free energy along the path, from the separate reactants, their complex, or any intermediate that is reached before that rise's top. B3LYP-D4, with estimated thermal terms, judges which minima off the path are so reached. But where such a minimum seemed deep enough to raise the barrier, and its way in lay within about 30 kJ/mol of that top, ωB97M-V at 25 °C settles it for all methods. Every method's barrier is along the path that is lowest by ωB97M-V, which needn't be its own lowest. Rates are Eyring's, with no tunnelling or recrossing. The continuum is that of pure water at 25 °C at every temperature, which is a rough stand-in for a hot or concentrated bath, and its own entropy is counted in the energy. Bringing molecules together costs a gas's entropy here, so a barrier from the separate reactants probably grows too fast with temperature, by roughly 15 kJ/mol in 100 K, and these rates give no reliable activation energy."}, "known_errors": "These calculations missed their check against measurements, in every method. On 31 measured rates of molecules in water, ωB97M-V's barriers are 13 kJ/mol (17%) off on average, which is over a hundredfold in rate. It orders 49 of 53 clearly different pairs of molecules' rates rightly, but its differences are about as far off as the measured ones are large. Against 19 etch rates of Si, Ge and their compounds, each taken as one site's barrier, it's 27 kJ/mol (30%) off, and orders only 16 of 21 clear pairs rightly, so it doesn't predict selectivities. Its 22 activation energies are 30 kJ/mol (51%) too low on average. No molecule tested an oxidation, fluoride's attack on Si, or any bond of Si or Ge but Si–O, and nothing tested HfO₂, ZrO₂, a low-k film or any III–V compound but AlN. Water's own path also runs in such a bath, so a barrier above water's doesn't mean that this etchant slows the step. In our own tests, three new searches in place of the one, with an earlier and less thorough way of following them up, moved 102 barriers by 4 kJ/mol (6%) on average, 13 of them by over 10, and by at most 26. Converging and vibrating the structures again in a triple-zeta basis on every atom moved 21 smaller cases' barriers by 1.2 kJ/mol (1.4%) on average, and by at most 4. The forces leave out the grid's response. Adding it, on a finer grid, moved 34 structures' free energies by 0.3 kJ/mol on average (0.4% of a typical barrier), and by at most 3.", "separate_reactants": {"about": "The zero of every level is the cluster alone at 1 mol/L, and the etchant together with its waters at 1 mol/L, each in the continuum. The etchant's waters are arranged as in a further search, for forms with fewer hydrogen bonds, whose softer vibrations lower the free energy. ", "cluster": {"centre": "Ge6", "centre's_charge": 1.8, "centre's_neighbours": [{"atoms": "Ge6–O5", "group": "O(Ge), which leaves", "length_ang": 1.78, "bond_order": 0.73, "charge": -0.94, "hydrogen_bonds_accepted": 0}, {"atoms": "Ge6–O7", "group": "OH", "length_ang": 1.769, "bond_order": 0.79, "charge": -0.87, "hydrogen_bonds_accepted": 0, "angle_from_the_leaving_atom": 110}, {"atoms": "Ge6–O8", "group": "OH", "length_ang": 1.774, "bond_order": 0.78, "charge": -0.88, "hydrogen_bonds_accepted": 0, "angle_from_the_leaving_atom": 110}, {"atoms": "Ge6–O9", "group": "OH", "length_ang": 1.768, "bond_order": 0.79, "charge": -0.87, "hydrogen_bonds_accepted": 0, "angle_from_the_leaving_atom": 111}], "highest_filled_eV": -11.494, "lowest_empty_eV": 0.254}, "etchant_with_its_waters": {"molecules": "OH⁻ + 6 H₂O", "highest_filled_eV": -10.06}}, "mechanism": "associative: the centre takes a new group, and the bond breaks afterwards", "lowest_path_found": [{"point": "the reactants' complex", "molecules": "Ge₂H₅O₇⁻ + 7 H₂O", "free_energy_at_25_C_kJ_per_mol": {"ωB97M-V": -14.3, "PBE0-D3(BJ)": -21.9, "r²SCAN-D4": -26.5, "LC-ωPBE-D3(BJ)": -7.2, "ωB97M-V in C-PCM": -22.7}, "energy_without_thermal_terms_by_ωB97M-V_kJ_per_mol": -117.0, "centre": "Ge6", "centre's_charge": 1.71, "centre's_neighbours": [{"atoms": "Ge6–O5", "group": "O(Ge), which leaves", "length_ang": 1.812, "bond_order": 0.66, "charge": -0.94, "hydrogen_bonds_accepted": 1}, {"atoms": "Ge6–O7", "group": "OH", "length_ang": 1.784, "bond_order": 0.77, "charge": -0.9, "hydrogen_bonds_accepted": 0, "angle_from_the_leaving_atom": 104}, {"atoms": "Ge6–O8", "group": "OH", "length_ang": 1.806, "bond_order": 0.7, "charge": -0.85, "hydrogen_bonds_accepted": 1, "angle_from_the_leaving_atom": 107}, {"atoms": "Ge6–O9", "group": "O", "length_ang": 1.713, "bond_order": 1.02, "charge": -1.02, "hydrogen_bonds_accepted": 2, "angle_from_the_leaving_atom": 114}]}, {"point": "saddle 1", "what": "Between the two ends of its descents, Ge6–O15 forms and H19 moves from O15 to O4.", "unstable_mode_per_cm": "666i", "that_mode_mostly_changes": ["O4–H19", "O15–H19"], "free_energy_at_25_C_kJ_per_mol": {"ωB97M-V": -9.1, "PBE0-D3(BJ)": -10.5, "r²SCAN-D4": -24.2, "LC-ωPBE-D3(BJ)": -1.6, "ωB97M-V in C-PCM": -19.5}, "energy_without_thermal_terms_by_ωB97M-V_kJ_per_mol": -103.4, "centre": "Ge6", "centre's_charge": 1.71, "centre's_neighbours": [{"atoms": "Ge6–O5", "group": "O(Ge), which leaves", "length_ang": 1.801, "bond_order": 0.7, "charge": -0.96, "hydrogen_bonds_accepted": 0}, {"atoms": "Ge6–O7", "group": "OH", "length_ang": 1.839, "bond_order": 0.65, "charge": -0.92, "hydrogen_bonds_accepted": 0, "angle_from_the_leaving_atom": 95}, {"atoms": "Ge6–O8", "group": "OH", "length_ang": 1.802, "bond_order": 0.72, "charge": -0.87, "hydrogen_bonds_accepted": 1, "angle_from_the_leaving_atom": 117}, {"atoms": "Ge6–O9", "group": "OH", "length_ang": 1.799, "bond_order": 0.74, "charge": -0.88, "hydrogen_bonds_accepted": 0, "angle_from_the_leaving_atom": 121}, {"atoms": "Ge6–O15", "group": "OH₂", "length_ang": 2.127, "bond_order": 0.35, "charge": -0.75, "hydrogen_bonds_accepted": 1, "angle_from_the_leaving_atom": 86}], "other_changing_bonds": [{"atoms": "O4–H19", "length_ang": 1.255, "bond_order": 0.38}, {"atoms": "O15–H19", "length_ang": 1.173, "bond_order": 0.46}]}, {"point": "intermediate 1", "what": "an adduct", "molecules": "Ge₂H₇O₈⁻ + 6 H₂O", "free_energy_at_25_C_kJ_per_mol": {"ωB97M-V": -24.6, "PBE0-D3(BJ)": -20.8, "r²SCAN-D4": -33.9, "LC-ωPBE-D3(BJ)": -12.0, "ωB97M-V in C-PCM": -38.1}, "energy_without_thermal_terms_by_ωB97M-V_kJ_per_mol": -134.4, "centre": "Ge6", "centre's_charge": 1.7, "centre's_neighbours": [{"atoms": "Ge6–O5", "group": "O(Ge), which leaves", "length_ang": 1.835, "bond_order": 0.62, "charge": -0.94, "hydrogen_bonds_accepted": 1}, {"atoms": "Ge6–O7", "group": "OH", "length_ang": 1.892, "bond_order": 0.57, "charge": -0.87, "hydrogen_bonds_accepted": 1, "angle_from_the_leaving_atom": 94}, {"atoms": "Ge6–O8", "group": "OH", "length_ang": 1.82, "bond_order": 0.72, "charge": -0.9, "hydrogen_bonds_accepted": 0, "angle_from_the_leaving_atom": 110}, {"atoms": "Ge6–O9", "group": "OH", "length_ang": 1.834, "bond_order": 0.67, "charge": -0.85, "hydrogen_bonds_accepted": 1, "angle_from_the_leaving_atom": 120}, {"atoms": "Ge6–O14", "group": "OH", "length_ang": 1.895, "bond_order": 0.59, "charge": -0.89, "hydrogen_bonds_accepted": 1, "angle_from_the_leaving_atom": 94}]}, {"point": "saddle 2", "what": "Between the two ends of its descents, Ge6–O5 breaks.", "unstable_mode_per_cm": "79i", "that_mode_mostly_changes": ["O5–Ge6"], "free_energy_at_25_C_kJ_per_mol": {"ωB97M-V": -1.4, "PBE0-D3(BJ)": -4.5, "r²SCAN-D4": -11.0, "LC-ωPBE-D3(BJ)": 7.3, "ωB97M-V in C-PCM": -16.4}, "energy_without_thermal_terms_by_ωB97M-V_kJ_per_mol": -98.6, "centre": "Ge6", "centre's_charge": 1.75, "centre's_neighbours": [{"atoms": "Ge6–O5", "group": "O(Ge), which leaves", "length_ang": 2.601, "bond_order": 0.13, "charge": -1.0, "hydrogen_bonds_accepted": 2}, {"atoms": "Ge6–O7", "group": "OH", "length_ang": 1.79, "bond_order": 0.74, "charge": -0.89, "hydrogen_bonds_accepted": 0, "angle_from_the_leaving_atom": 168}, {"atoms": "Ge6–O8", "group": "OH", "length_ang": 1.78, "bond_order": 0.77, "charge": -0.87, "hydrogen_bonds_accepted": 0, "angle_from_the_leaving_atom": 75}, {"atoms": "Ge6–O9", "group": "OH", "length_ang": 1.782, "bond_order": 0.75, "charge": -0.86, "hydrogen_bonds_accepted": 1, "angle_from_the_leaving_atom": 89}, {"atoms": "Ge6–O14", "group": "OH", "length_ang": 1.793, "bond_order": 0.73, "charge": -0.86, "hydrogen_bonds_accepted": 1, "angle_from_the_leaving_atom": 70}]}, {"point": "the products' complex", "molecules": "GeH₄O₄ + GeH₃O₄⁻ + 6 H₂O", "free_energy_at_25_C_kJ_per_mol": {"ωB97M-V": -15.0, "PBE0-D3(BJ)": -24.5, "r²SCAN-D4": -28.8, "LC-ωPBE-D3(BJ)": -9.0, "ωB97M-V in C-PCM": -23.9}, "energy_without_thermal_terms_by_ωB97M-V_kJ_per_mol": -114.2, "centre": "Ge6", "centre's_charge": 1.72, "centre's_neighbours": [{"atoms": "Ge6–O5", "group": "OH(Ge), which leaves", "length_ang": 3.61, "bond_order": 0, "charge": -0.88, "hydrogen_bonds_accepted": 1}, {"atoms": "Ge6–O7", "group": "OH", "length_ang": 1.799, "bond_order": 0.73, "charge": -0.89, "hydrogen_bonds_accepted": 0}, {"atoms": "Ge6–O8", "group": "OH", "length_ang": 1.799, "bond_order": 0.71, "charge": -0.85, "hydrogen_bonds_accepted": 1}, {"atoms": "Ge6–O9", "group": "OH", "length_ang": 1.796, "bond_order": 0.71, "charge": -0.87, "hydrogen_bonds_accepted": 1}, {"atoms": "Ge6–O14", "group": "O", "length_ang": 1.723, "bond_order": 0.98, "charge": -1.02, "hydrogen_bonds_accepted": 2}]}], "barrier": {"at_25_C_kJ_per_mol": {"ωB97M-V": 23.2, "PBE0-D3(BJ)": 17.4, "r²SCAN-D4": 23.0, "LC-ωPBE-D3(BJ)": 19.3, "ωB97M-V in C-PCM": 21.6}, "range_over_the_methods_kJ_per_mol": 5.8, "that_range_as_percent_of_ωB97M-V's_barrier": 25, "by_ωB97M-V_it_runs": "from intermediate 1 to saddle 2", "its_parts_by_ωB97M-V_kJ_per_mol": {"energy_in_a_vacuum": 52.4, "the_continuum": -16.6, "zero_point_energy": -7.7, "thermal_enthalpy": 1.9, "minus_T_times_entropy": -6.7}, "the_same_rise_by_the_structures'_B3LYP-D4_kJ_per_mol": 19.1}, "rates": [{"celsius": 25, "barrier_by_ωB97M-V_kJ_per_mol": 23.2, "log10_of_the_rate_per_second_with_1_mol_per_L_of_etchant": {"ωB97M-V": 8.7, "PBE0-D3(BJ)": 9.7, "r²SCAN-D4": 8.8, "LC-ωPBE-D3(BJ)": 9.4, "ωB97M-V in C-PCM": 9.0}, "log10_of_the_dilute_rate_constant_from_the_separate_reactants_by_ωB97M-V_L_per_mol_s": "so high that the reactants' meeting would limit it"}, {"celsius": 80, "barrier_by_ωB97M-V_kJ_per_mol": 22.4, "log10_of_the_rate_per_second_with_1_mol_per_L_of_etchant": {"ωB97M-V": 9.6, "PBE0-D3(BJ)": 10.3, "r²SCAN-D4": 9.6, "LC-ωPBE-D3(BJ)": 9.6, "ωB97M-V in C-PCM": 9.8}}], "net_reaction": {"about": "That bond's reaction with the neutral reagent, between separate molecules in the continuum with no explicit water, each at 1 mol/L but for water, which is pure. Against eight measured equilibria, ωB97M-V's net reactions are 28 kJ/mol (109%) too favourable for the four in which HF replaces a borate's OH, and 6 (47%) off on average for the rest.", "smiles": "O + [OH][Ge]([OH])([OH])[O][Ge]([OH])([OH])[OH] >> [OH][Ge]([OH])([OH])[OH] + [OH][Ge]([OH])([OH])[OH]", "free_energy_at_25_C_kJ_per_mol": {"ωB97M-V": -7.4, "PBE0-D3(BJ)": -7.2, "r²SCAN-D4": -7.9, "LC-ωPBE-D3(BJ)": -6.9, "CCSD(T)": -6.5, "ωB97M-V in C-PCM": -3.5}, "energy_without_thermal_terms_by_ωB97M-V_kJ_per_mol": 12.1}, "starts_in_the_search": 10360, "series": ["Ge–OGe(OH)₃, with OH or F on the centre, in which what changes is the number of F groups on the centre", "Ge(OH)₃ bound to a bridge or a halogen, in which what changes is the group that leaves", "M(OH)₃–OM(OH)₃, in which what changes is the element M", "Ge(OH)₃–OGe(OH)₃ with each etchant"], "structures_ang": {"the separate cluster": ["O -1.713 0.677 0.645", "Ge -0.489 -0.357 1.429", "O 0.066 0.239 2.997", "O -1.063 -1.975 1.843", "O 0.837 -0.387 0.258", "Ge 0.955 0.186 -1.424", "O 2.352 1.255 -1.607", "O -0.570 0.955 -1.904", "O 1.410 -1.136 -2.508", "H -2.595 0.633 1.051", "H 0.411 1.146 2.950", "H -1.401 -2.460 1.071", "H 2.268 2.072 -1.087", "H -1.192 0.974 -1.143", "H 0.725 -1.821 -2.571"], "the reactants' complex": ["O -0.125 -2.211 -2.204", "Ge 0.870 -1.530 -0.916", "O 0.353 -2.260 0.620", "O 2.525 -1.964 -1.360", "O 0.651 0.239 -0.899", "Ge 1.144 1.534 0.268", "O 0.480 3.031 -0.438", "O 2.932 1.726 0.103", "O 0.721 1.193 1.893", "O -2.308 -1.536 1.051", "O -2.727 -1.593 -1.597", "O 4.225 -0.692 0.323", "O -1.728 0.906 -2.260", "O -1.967 1.041 1.927", "O -2.270 2.702 -0.338", "O 1.532 -1.132 2.719", "H -1.090 -2.057 -2.044", "H 0.823 -1.883 1.423", "H 3.192 -1.530 -0.762", "H -0.506 3.040 -0.388", "H 3.184 2.085 -0.763", "H -2.224 -0.597 1.360", "H -1.378 -1.847 0.975", "H -2.689 -1.585 -0.599", "H -3.498 -2.125 -1.843", "H 5.129 -0.603 -0.015", "H 3.838 0.216 0.273", "H -2.221 0.068 -2.121", "H -0.848 0.715 -1.867", "H -0.969 1.094 1.973", "H -2.194 1.649 1.192", "H -2.225 2.065 -1.101", "H -2.923 3.376 -0.578", "H 1.064 -1.335 3.542", "H 1.227 -0.200 2.452"], "saddle 1": ["O 2.914 1.545 -0.280", "Ge 1.466 0.683 -0.827", "O 1.507 0.853 -2.596", "O -0.031 1.245 -0.093", "O 1.637 -1.043 -0.397", "Ge 0.375 -2.290 -0.084", "O 1.257 -3.649 -0.954", "O -1.058 -2.294 -1.177", "O 0.398 -3.250 1.437", "O 2.491 2.008 2.376", "O -0.803 -0.466 -3.314", "O 0.154 3.309 1.597", "O -3.178 -0.796 -0.212", "O -2.181 1.310 -1.642", "O -0.582 -0.794 1.086", "O 1.154 -0.296 3.200", "H 2.855 1.712 0.700", "H 0.726 0.373 -2.976", "H -0.398 0.237 0.558", "H -4.055 -1.098 -0.494", "H -1.831 -1.791 -0.822", "H -0.028 -2.755 2.152", "H 1.714 2.589 2.200", "H -1.386 0.213 -2.910", "H -0.825 -1.194 -2.651", "H 0.056 2.579 0.922", "H 0.290 4.116 1.080", "H 2.081 1.168 2.690", "H -2.992 0.021 -0.736", "H -1.360 1.402 -1.075", "H -2.545 2.201 -1.750", "H 1.507 -3.374 -1.848", "H -1.547 -0.909 1.136", "H 0.487 -0.485 2.500", "H 1.729 -1.076 3.202"], "intermediate 1": ["O -0.493 -2.508 -1.750", "Ge 0.570 -1.706 -0.589", "O 0.114 -2.266 1.044", "O 2.196 -2.237 -1.050", "O 0.375 0.046 -0.731", "Ge 0.619 1.446 0.430", "O 2.504 1.420 0.279", "O 0.607 3.019 -0.486", "O 0.916 1.117 2.209", "O -2.324 -0.853 1.314", "O -2.989 -1.478 -1.233", "O 3.800 -0.857 0.651", "O -1.653 0.608 -2.565", "O -1.219 1.564 0.875", "O -2.149 3.017 -1.427", "O 2.002 -1.328 2.735", "H -1.434 -2.223 -1.627", "H 0.792 -1.988 1.721", "H 2.881 -1.796 -0.483", "H 2.754 1.720 -0.607", "H -0.301 3.270 -0.737", "H 0.062 1.145 2.667", "H -1.524 -1.418 1.377", "H -2.852 -1.265 -0.268", "H -3.808 -1.994 -1.287", "H 4.756 -0.726 0.574", "H 3.371 0.042 0.515", "H -2.292 -0.059 -2.236", "H -0.868 0.445 -1.993", "H -1.720 2.020 0.170", "H -1.949 0.060 1.172", "H -2.091 2.166 -1.934", "H -3.065 3.321 -1.508", "H 1.637 -0.413 2.644", "H 2.776 -1.311 2.132"], "saddle 2": ["O -1.908 0.821 -1.652", "Ge -1.473 -0.686 -0.789", "O -2.822 -1.810 -1.103", "O -0.071 -1.447 -1.628", "O -1.086 -0.482 0.883", "Ge 1.315 -0.744 1.849", "O 2.818 -0.782 2.821", "O 0.302 -1.822 2.838", "O 1.835 -1.415 0.282", "O 3.413 0.188 -1.269", "O 1.353 0.280 -3.176", "O -4.755 -1.564 0.837", "O -3.098 -0.235 2.533", "O 0.852 0.988 1.823", "O 2.213 2.436 -0.117", "O 0.237 2.525 -1.954", "H -1.156 1.459 -1.697", "H -3.540 -1.722 -0.426", "H 0.386 -0.827 -2.260", "H 3.529 -0.260 2.418", "H -0.582 -1.795 2.425", "H 1.109 -1.483 -0.398", "H 4.343 -0.079 -1.320", "H 2.971 -0.455 -0.661", "H 2.176 0.231 -2.641", "H -5.463 -0.957 0.575", "H -4.226 -1.068 1.517", "H -2.868 -0.748 3.322", "H -2.300 -0.320 1.916", "H -0.048 0.935 1.419", "H 0.947 1.131 -2.897", "H 2.764 1.735 -0.530", "H 1.766 1.969 0.627", "H 0.122 3.418 -2.310", "H 0.947 2.588 -1.257"], "the products' complex": ["O -0.337 -3.168 -1.105", "Ge 0.491 -1.756 -0.445", "O -0.361 -1.285 1.053", "O 2.137 -2.321 -0.100", "O 0.491 -0.438 -1.633", "Ge 0.843 2.300 0.692", "O 1.704 3.690 1.443", "O -0.817 2.901 0.345", "O 0.453 1.129 1.996", "O -3.100 -1.001 0.744", "O -2.936 -2.443 -1.532", "O 3.548 -0.015 0.259", "O -1.995 -0.076 -2.763", "O 1.695 1.615 -0.639", "O -2.968 1.400 -0.612", "O 2.835 0.165 2.891", "H -1.295 -2.984 -1.284", "H 3.211 0.057 1.983", "H 2.747 -1.547 0.017", "H 2.617 3.751 1.118", "H -0.807 3.665 -0.254", "H -0.082 -0.391 1.389", "H -3.118 -0.101 0.333", "H -3.132 -1.979 -0.672", "H -3.650 -3.083 -1.671", "H 4.415 0.175 -0.128", "H 2.897 0.657 -0.129", "H -2.414 -0.924 -2.506", "H -1.075 -0.163 -2.417", "H 0.948 0.403 -1.263", "H -2.144 -1.138 0.941", "H -2.636 0.957 -1.430", "H -2.195 1.897 -0.263", "H 1.292 0.789 2.410", "H 2.739 -0.738 3.233"]}, "run_times": ["search by a learned potential (OrbMol-v2) plus a model of solvation (35 atoms): 910 s on 32 vCPUs (AMD EPYC).", "convergence of saddles, with the descents to their ends, by B3LYP-D4 in C-PCM water, in PySCF, 2 runs (35 atoms): 1,123 to 1,426 s each on 16 vCPUs (AMD EPYC).", "relaxation of the lowest candidates by B3LYP-D4 in C-PCM water, in PySCF, 3 runs (35 atoms): 939 to 1,024 s each on 16 vCPUs (AMD EPYC, Intel Xeon).", "vibrations by B3LYP-D4 in C-PCM water, in PySCF, 5 runs (35 atoms): 1,542 to 3,055 s each on 32 vCPUs (AMD EPYC, Intel Xeon).", "search by a learned potential (OrbMol-v2) plus a model of solvation, 2 runs (15 to 20 atoms): 130 to 803 s each on 16 vCPUs (AMD EPYC).", "relaxation of the lowest candidates by B3LYP-D4 in C-PCM water, in PySCF (15 atoms): 366 s on 8 vCPUs (Intel Xeon).", "vibrations by B3LYP-D4 in C-PCM water, in PySCF, 2 runs (15 to 20 atoms): 256 to 323 s each on 16 vCPUs (AMD EPYC).", "relaxation of the lowest candidates by B3LYP-D4 in C-PCM water, in PySCF, 3 runs (3 to 20 atoms): 17 to 267 s each on 4 vCPUs (AMD EPYC, Intel Xeon).", "search by a learned potential (OrbMol-v2) plus a model of solvation, 2 runs (3 to 9 atoms): 10 to 198 s each on 4 vCPUs (AMD EPYC, Intel Xeon).", "vibrations by B3LYP-D4 in C-PCM water, in PySCF, 2 runs (3 to 9 atoms): 7 to 126 s each on 4 vCPUs (AMD EPYC).", "def2-TZVPD single points in PySCF, in four functionals in SMD water, and in ωB97M-V also in C-PCM and a vacuum, 5 runs (35 atoms): 1,325 to 2,090 s each on 8 vCPUs (AMD EPYC, Intel Xeon).", "def2-TZVPD single points in PySCF, in four functionals in SMD water, and in ωB97M-V also in C-PCM and a vacuum, 4 runs (3 to 20 atoms): 18 to 336 s each on 4 vCPUs (AMD EPYC)."]}